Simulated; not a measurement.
{"series": "Interstitial Ta at the dislocations of Si", "what_changes": "the dislocation", "about": "These values are gathered from the members' own records, and the series may have further members that aren't given here. A pair of members is compared in the methods that have both. The methods disagree on it if two put it in opposite orders, each by more than any stated margin, and it's otherwise too close to tell if one is within that margin. Signs are counted likewise. A percentage is null where the mean size is within the margin. Agreement between methods doesn't show that they're right.", "quantities": [{"quantity": "the binding energy at the best place found, with the Fermi level at mid-gap unless a note says otherwise, in eV (positive for attraction)", "methods_and_checks": ["Plane-wave PAW DFT, on periodic arrays of dislocations 1 to 4 nm apart. r²SCAN relaxed the structures, and the other methods are single points. This kind of calculation missed its small check against measurements. In Si, r²SCAN binds neutral O 44% and neutral B 90% more strongly than measured, and neutral Au 53% more weakly, though measurements average over sites. A weaker check of sites, mostly against images of nitride alloys, passed with 9 of 10: in eight cases in GaN, AlN and diamond (four from one experiment) r²SCAN puts the solute on the observed side of the core, as its size alone would, and in GaN it picks the dislocation that gathers more Al, but not the one that gathers more Mg. Binding energies in other hosts, and the charge levels, are unchecked."], "members": [{"member": "30° Shockley partial", "note": "Its charge is +1 at the core and 0 in the perfect crystal.", "r²SCAN": 0.22, "HSE06": 0.32, "dielectric-dependent r²SCAN hybrid": 0.27}, {"member": "90° Shockley partial (double period)", "r²SCAN": 0.8, "HSE06": 0.83, "dielectric-dependent r²SCAN hybrid": 0.8}, {"member": "90° Shockley partial (single period)", "note": "Its record lists doubts.", "r²SCAN": 0.88, "HSE06": 1.01, "dielectric-dependent r²SCAN hybrid": 0.93}, {"member": "Frank partial of interstitial type", "r²SCAN": 1.46, "HSE06": 1.57, "dielectric-dependent r²SCAN hybrid": 1.53}, {"member": "Frank partial of vacancy type", "r²SCAN": 1.63, "HSE06": 1.73, "dielectric-dependent r²SCAN hybrid": 1.68}, {"member": "perfect 60° dislocation (glide set)", "note": "Its charge is +1 at the core and 0 in the perfect crystal. In r²SCAN the clean cell would itself take up charge at that Fermi level, so the neutral line isn't the true reference there.", "r²SCAN": 0.79, "HSE06": 0.9, "dielectric-dependent r²SCAN hybrid": 0.83}, {"member": "perfect screw dislocation (glide set)", "r²SCAN": 1.25, "HSE06": 1.36, "dielectric-dependent r²SCAN hybrid": 1.31}], "agreement": {"margin": 0.03, "all methods": {"on_each_member's_sign": {"agree": 7, "disagree": 0}, "on_each_pair's_order": {"agree": 20, "disagree": 0, "too_close_to_tell": 1}}, "HSE06 against r²SCAN": {"on_each_member's_sign": {"agree": 7, "disagree": 0}, "on_each_pair's_order": {"agree": 20, "disagree": 0, "too_close_to_tell": 1}, "mean_difference": 0.0986, "mean_absolute_difference_as_percent_of_the_mean_size": 9.8, "mean_absolute_difference_in_changes_between_members_as_percent_of_their_mean_size": 5.5}, "dielectric-dependent r²SCAN hybrid against r²SCAN": {"on_each_member's_sign": {"agree": 7, "disagree": 0}, "on_each_pair's_order": {"agree": 20, "disagree": 0, "too_close_to_tell": 1}, "mean_difference": 0.0457, "mean_absolute_difference_as_percent_of_the_mean_size": 4.6, "mean_absolute_difference_in_changes_between_members_as_percent_of_their_mean_size": 4.2}}}]}